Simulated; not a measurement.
{"material": "amorphous Si₄₇N₂₅H₁₉C₉ at 2.020 g/cm³", "nominal_atomic_percent": {"C": 9.0, "H": 19.0, "N": 25.0, "Si": 47.0}, "how_its_cells_were_made": "Learned potentials (NEPs) cooled 6 melts of about 114 atoms (starting temperature 3300 to 3900 K) at 7.1 to 8.6 K/ps, at the stated density. Of several coolings of each, the amorphous one of lowest energy was annealed by the learned potential PET-MAD. The amorphous ones were 3 from NEP89 and 3 from the NEP fitted to PBEsol. VASP, in r²SCAN+rVV10 without spin, then relaxed each glass's atoms at 0 K. Springs hindered gas molecules from forming while it was hot. The density is an input. So fast a quench leaves far more dangling bonds than a real film has, and the composition may really crystallise or unmix.", "cells": 6, "density": {"method": "It's an input.", "g_per_cm3": 2.02}, "pressure": {"method": "The static pressure at that density, in r²SCAN+rVV10 by our DFT code.", "known_error": "It was within 1.5 GPa of VASP's in 19 films. It depends on the quench, and isn't a prediction of a deposited film's stress.", "gpa": -2.8}, "thermal_conductivity": {"method": "Calculated by the harmonic theory of Allen and Feldman, in r²SCAN+rVV10 without spin, by our plane-wave PAW DFT code. That relaxed each cell's atoms again at its volume, to 0.003 eV/Å, and found its force constants by perturbation theory, at 500 eV and the k-point (¼, ¼, ¼). They were interpolated to 4×4×4 wavevectors, with the long-ranged forces of the Born charges. Those forces are left out in cells 2, 3, 5 and 6, and the levels there are smeared by 0.05 eV. A mode's diffusivity sums its couplings to the others by the heat flux, and we gave that sum's delta function a Gaussian's standard deviation of 1.4 to 1.6 meV, which is four spacings of the lower half of the modes. The modes have Bose–Einstein statistics, and the structure is frozen at every temperature. Anharmonicity, the long free paths of sound waves, any electrons' heat and a film's interfaces are left out.", "known_error": "It failed its check, and can read far too low. For 17 films of silicon nitride, silicon and carbon at room temperature, it gave a median 0.7 of the measured value, and 0.4 to 1.0 for eight in ten. It told them apart no better than one constant does. Hydrogenated silicon came out at a third of the measured value, and a bulk diamond-like carbon at under a tenth. Three carbon films read 0.8 to 1.5 at room temperature, and 0.4 to 0.9 at 100 K.", "numerical_tests": "In tests on ten networks' cells, more k-points moved the value at 300 K by 1% or less, and the Born charges' forces by up to 3%. Twice the atoms raised silicon's by 11%. VASP's force constants, with our own sum, agreed within about 1% in one cell.", "cautions": ["Some of these results are doubtful; see the notes after them."], "at_300_k_w_per_m_k": 0.644, "its_standard_error_over_the_cells": 0.008, "by_cell_at_300_k_w_per_m_k": {"1": 0.619, "2": 0.636, "3": 0.65, "4": 0.67, "5": 0.627, "6": 0.663}, "thermal_diffusivity_at_300_k_mm2_per_s": 0.404, "by_temperature_w_per_m_k": {"100 K": 0.303, "150 K": 0.438, "200 K": 0.532, "250 K": 0.597, "300 K": 0.644, "400 K": 0.704, "500 K": 0.739, "600 K": 0.761}, "notes_on_the_results": {"cautions": ["In cells 4, 5 and 6, halving or doubling the Gaussian changes the value at 100 K by 11%.", "Cell 2: Its response to a field was very uneven, or off by over 10% by the program's estimate, so it was run again without the field.", "Cell 5: Its response to a field was very uneven, or off by over 10% by the program's estimate, so it was run again without the field."]}}, "minimum_thermal_conductivity": {"method": "Cahill and Pohl's formula, for comparison, with the speeds of sound from Voigt's averages of VASP's r²SCAN+rVV10 elastic constants. For those a learned potential proposed how the ions follow a strain.", "known_error": "For 17 films, the value at 300 K was a median 0.75 of the measured one, and 0.55 to 1.5 for eight in ten. It told them apart no better than one constant does.", "longitudinal_and_transverse_speeds_km_per_s": [7.29, 4.43], "at_300_k_w_per_m_k": 1.2, "at_high_temperature_w_per_m_k": 1.5}, "thermodynamics": {"method": "Our harmonic sums over the same r²SCAN+rVV10 modes of our DFT code, at constant volume.", "known_error": "They weren't checked against measurements. They leave out anharmonicity, expansion, the glass transition and the configurational entropy.", "heat_capacity_j_per_g_k": {"100 K": 0.237, "150 K": 0.405, "200 K": 0.555, "250 K": 0.683, "300 K": 0.789, "400 K": 0.945, "500 K": 1.05, "600 K": 1.12}, "vibrational_entropy_at_300_k_j_per_k_and_mole_of_atoms": 12.0, "zero_point_energy_mev_per_atom": 122.0}, "vibrations": {"method": "Our sums over the same harmonic r²SCAN+rVV10 modes and Allen–Feldman diffusivities of our DFT code, with the cells pooled. A participation ratio is 1 where all atoms share a mode's energy equally.", "known_error": "They weren't checked against measurements. In four cells of various glasses, VASP's wavenumbers agreed within about 5 cm⁻¹ (root mean square). So small a cell describes the lowest band poorly, and overstates a localised mode's participation ratio.", "columns": ["per cent of the modes", "their mean diffusivity in mm²/s", "per cent of the conductivity at 300 K", "their mean participation ratio at Γ", "per cent of the infrared intensity at Γ, by the Born charges of cells 1 and 4"], "by_wavenumber_per_cm": {"0 to 200": [13.0, 0.737, 40.4, 0.3, 1.1], "200 to 400": [24.4, 0.458, 41.1, 0.39, 3.5], "400 to 600": [18.9, 0.24, 12.9, 0.29, 8.0], "600 to 800": [16.3, 0.104, 3.1, 0.18, 38.1], "800 to 1000": [16.2, 0.13, 2.5, 0.16, 39.8], "1000 to 1200": [3.3, 0.036, 0.1, 0.06, 2.6], "1200 to 1400": [0.7, 0.0, 0.0, 0.03, 0.0], "1400 to 1600": [0.9, 0.002, 0.0, 0.03, 0.0], "1600 to 1800": [0.1, 0.008, 0.0, 0.01, 1.8], "1800 to 2000": [0.2, 0.001, 0.0, 0.01, 0.8], "2000 to 2200": [2.2, 0.002, 0.0, 0.01, 2.2], "2200 to 2400": [2.0, 0.003, 0.0, 0.01, 2.0], "2800 to 3000": [0.6, 0.0, 0.0, 0.01, 0.0], "3000 to 3200": [1.2, 0.001, 0.0, 0.02, 0.0]}}, "notes_on_the_results": {"remarks": ["The cells that count have small voids, as 2% of their volume lies over 2.5 Å from any atom."]}, "run_times": ["r²SCAN+rVV10 relaxation, perturbation theory with a field and Allen–Feldman sums in our DFT code, 4 runs (113 to 114 atoms): 799 to 938 s each on 16 vCPUs (AMD EPYC).", "r²SCAN+rVV10 relaxation, perturbation theory and Allen–Feldman sums in our DFT code, 4 runs (113 to 115 atoms): 476 to 844 s each on 16 vCPUs (AMD EPYC)."]}